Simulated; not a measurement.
{"formula": "C13H15N3O2", "space_group": "P-1", "property": "band gap under pressure", "method": {"name": "r²SCAN+rVV10, from cells of slightly less and more volume with the shape and atoms relaxed, at 0 K", "program": "dft", "known_error": "In our tests of r²SCAN on nine mostly stiff crystals without moments, the gap's dE/d ln V was on average 1.0 eV from the measured one and its dE/dP 7 meV per GPa, though a soft crystal's error per GPa can be many times that."}, "notes": ["Its molecules, chains or layers are only weakly bound to one another, so the modulus, and any slope per GPa, is rough.", "The remaining notes are on the crystal's structure and ground state.", "In a crystal of molecules, the gap in r²SCAN+rVV10 was typically 35 to 45% narrower than by G₀W₀ in our tests."], "caution": "Some of these results are doubtful; see the notes after them.", "structure": {"cell": {"a": 7.051, "b": 8.324, "c": 10.501, "alpha": 98.31, "beta": 108.84, "gamma": 97.32}, "sites": [["C", "2i", 0.104, 0.0207, 0.1792], ["C", "2i", 0.1736, 0.492, 0.7818], ["C", "2i", 0.1718, 0.4204, 0.8926], ["C", "2i", 0.189, 0.2019, 0.233], ["C", "2i", 0.2589, 0.7964, 0.4955], ["C", "2i", 0.2631, 0.667, 0.5649], ["C", "2i", 0.2637, 0.5111, 0.0267], ["C", "2i", 0.267, 0.1106, 0.5708], ["C", "2i", 0.2715, 0.6562, 0.8047], ["C", "2i", 0.271, 0.938, 0.5918], ["C", "2i", 0.2679, 0.4394, 0.1475], ["C", "2i", 0.3568, 0.676, 0.0481], ["C", "2i", 0.3619, 0.7482, 0.9386], ["H", "2i", 0.0534, 0.9997, 0.8903], ["H", "2i", 0.0957, 0.4227, 0.6781], ["H", "2i", 0.0964, 0.2934, 0.8752], ["H", "2i", 0.098, 0.2605, 0.286], ["H", "2i", 0.1046, 0.9625, 0.266], ["H", "2i", 0.1246, 0.1188, 0.492], ["H", "2i", 0.1956, 0.9621, 0.1268], ["H", "2i", 0.2544, 0.7868, 0.3911], ["H", "2i", 0.2793, 0.1906, 0.6661], ["H", "2i", 0.2891, 0.4854, 0.4315], ["H", "2i", 0.3468, 0.224, 0.303], ["H", "2i", 0.3482, 0.4494, 0.5919], ["H", "2i", 0.3924, 0.157, 0.5382], ["H", "2i", 0.428, 0.7466, 0.1519], ["H", "2i", 0.4358, 0.875, 0.9543], ["O", "2i", 0.1838, 0.2797, 0.1169], ["O", "2i", 0.3436, 0.5183, 0.2657], ["N", "2i", 0.2583, 0.5031, 0.5202], ["N", "2i", 0.2741, 0.7336, 0.6953], ["N", "2i", 0.2827, 0.9025, 0.7129]], "relaxed_in": "r²SCAN+rVV10", "starting_structure": "a measured one from the Crystallography Open Database"}, "values": {"gap_slope_with_pressure_meV_per_GPa": -59.6, "gap_slope_with_log_volume_eV": 0.79, "least_direct_gap_slope_with_log_volume_eV": 0.61, "hydrostatic_bulk_modulus_GPa": 13.2}, "ground_state": {"method": "r²SCAN+rVV10", "program": "dft", "energy_above_hull_meV_per_atom": 184, "band_gap_eV": 2.52, "magnetic_order": "none"}, "notes_on_the_results": {"notes": ["With 2% less and more volume (steps of 0.02 in ln V), and the shape and atoms relaxed, the pressure changes by +0.29 and −0.24 GPa, which is a bulk modulus of 13.2 GPa. Each 1% of volume changes a by 0.46%, b by 0.30% and c by 0.10%, and the angles too.", "The r²SCAN+rVV10 gap changes by −16 meV when squeezed and by +16 meV when stretched, so dE/d ln V is 0.79 eV and dE/dP is −59.6 meV per GPa.", "The least direct gap changes by −12 meV when squeezed and by +12 meV when stretched, so its dE/d ln V is 0.61 eV and its dE/dP is −46.2 meV per GPa.", "A slope of under 1 eV in the volume is within the method's error, so even its sign is unsure.", "The remaining notes are on the crystal's structure and ground state.", "Its volume ends 5% smaller than in the measured structure from which it began. The calculation leaves out thermal and zero-point expansion."]}, "run_times": {"this_property": ["r²SCAN+rVV10 relaxation in a fixed cell, 11 runs (66 atoms, 72 k-points): from 31 s (1 step) to 2.8 min (11 steps) on 16 vCPUs (Intel Xeon), summing to 21 min.", "r²SCAN+rVV10 single point with band energies, 3 runs (66 atoms, 24 k-points, bands at 42 k-points): 18 to 19 s each on 16 vCPUs, summing to 56 s.", "Together these used 5.9 vCPU-hours."]}}